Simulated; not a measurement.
{"material": "amorphous SiO₂/largely crystalline HfO₂ with an oxide layer of 75% Ba and 25% Sc", "family": "dipole layers between amorphous silica and largely crystalline hafnia", "design": {"dopant": "Ba", "codopant": "Sc", "share": 25}, "added_cations_1e14_per_cm2": {"Ba": 5.44, "Sc": 1.81}, "method": "Learned potentials made this structure. NEP89 quenched the two films, and PET-MAD relaxed them, and then, with every mass set to 25 u, melted the middle of the stack at 5000 K, held it at 3200 K for 4.5 ps, cooled it to 1400 K in 9 ps and then to 100 K, and relaxed it. r²SCAN at 500 eV (PAW, Γ point, dipole correction) then relaxed it for up to 12 steps, towards 0.12 eV/Å. Atoms tagged 0 stayed where the potentials put them, and those tagged 2 moved as one body. The undoped stacks' and crystalline oxides' values were calculated beforehand in the DFT code, with the same PAW files. A threshold shift is the vacuum step of a blank, which is the same stack with a layer of HfO₂, less this stack's.", "check_against_measurements": "This method missed its check: for six elements, differences between mean shifts were 0.32 V off, where 0.25 was allowed and predicting no change gives 0.44. That supports a large change's direction, and not its size. The other quantities are unchecked. No measured shift was compared for Ba. Measured with Sc alone, in other stacks: −0.05 V for a whole film of its oxide, with fixed charge taken out (Adachi et al., ECS Transactions 11(4), 157, 2007).", "limits": "There is no silicon channel, gate metal or fixed charge, and the layer was put at the interface by hand. The potentials have no explicit long-range electrostatics. PET-MAD's energies favour large dipoles more than r²SCAN's do, so it probably exaggerates differences between layers. The slab's free faces can set its gap. The melt's height is fixed by an assumed volume for each oxide, which the added thickness mostly repeats.", "note": "This is one small glass. Its step scatters from glass to glass by 0.6 to 1.2 V, depending on the layer, so only the mean of many is a prediction. A state's shares are as the DFT code divides it among the atoms, and another division would give other shares.", "zero_of_the_shifts": "The blank only adds HfO₂ to HfO₂, which should shift nothing, yet its vacuum step lies 0.26 ± 0.05 V from that of the stack with no layer, for an unknown cause. So the zero of these shifts is unsure by about that much, and those from the blank were mostly more negative than the measured ones.", "threshold_shift_of_all_cells_V": {"mean": -1.13, "standard_error": 0.088, "cells": 126, "mean_from_the_stack_with_no_layer": -0.873}, "r2SCAN": {"vacuum_step_hafnia_less_silica_eV": 0.193, "slab_gap_eV": 3.608, "highest_filled_state_shares": {"O": 0.96, "Si": 0.0, "Hf": 0.04, "Ba": 0.0, "Sc": 0.0}, "lowest_empty_state_shares": {"O": 0.68, "Si": 0.23, "Hf": 0.01, "Ba": 0.08, "Sc": 0.01}, "threshold_shift_V": -1.169, "largest_force_left_eV_per_angstrom": 0.324, "dopants": {"Ba": {"effective_coordination_number": 5.46, "oxygen_bond_angstrom": 2.709, "share_of_its_oxygens_on_Si": 0.53, "share_of_its_oxygens_on_Hf": 0.56}, "Sc": {"effective_coordination_number": 5.03, "oxygen_bond_angstrom": 2.064, "share_of_its_oxygens_on_Si": 0.45, "share_of_its_oxygens_on_Hf": 0.73}}, "Si_O_Si_bridges": 41, "oxygens_on_one_Si": 14, "O_O_bonds": 0}, "structure_from_the_learned_potentials": {"cell_angstrom": [10.5, 10.5, 30.0], "elements": "O O O O O O Si O Si Si Si O O O O O Si Si Si O O O O O O Si Si Si O O O Si O O O O Si O O O O Si O O O O Si Si O O Si Si O O Si O O O O O Si Si Si Si O O O Si O O O Si O O Hf O O Hf O Hf O O O Hf O Hf O O O O Hf O Hf Hf Hf Hf O O O O O O Hf O O O Hf O Hf O O O O Hf O O Hf Hf O O O Hf O O Hf O Hf O O O Hf Hf O O O Hf Hf O O O O Hf O O Ba Ba Ba Ba Sc O O O Sc Ba O O O O O O Ba", "tags": "10111001101101000101001001100010000101111001000010001111001111100101010121112212222122111221211121121122211112112222121221122112211122122111222111111111111111111", "positions_angstrom": [[8.115, 2.768, 9.941], [5.072, 6.774, 6.79], [7.168, 5.36, 9.627], [7.769, 4.225, 11.915], [0.972, 8.021, 12.131], [7.881, 7.636, 6.453], [1.552, 8.604, 6.796], [7.081, 8.887, 14.772], [4.941, 6.16, 12.106], [4.148, 9.952, 6.628], [6.721, 0.594, 11.762], [5.576, 7.036, 10.922], [2.979, 3.093, 6.698], [0.677, 4.286, 15.126], [3.766, 5.393, 8.52], [9.77, 1.144, 8.885], [4.413, 2.364, 6.929], [7.345, 10.456, 14.75], [8.202, 1.289, 9.289], [3.282, 6.373, 11.995], [1.189, 4.68, 8.279], [5.832, 3.13, 6.621], [3.869, 1.243, 13.416], [2.469, 7.542, 7.66], [9.342, 5.638, 5.732], [1.668, 6.601, 11.802], [3.948, 0.31, 12.124], [9.357, 4.074, 6.179], [6.7, 7.83, 8.645], [0.802, 9.751, 7.659], [1.313, 6.274, 10.244], [0.252, 5.694, 9.14], [4.373, 0.968, 6.081], [9.897, 6.681, 8.14], [2.63, 5.498, 6.197], [8.203, 7.482, 10.827], [3.447, 0.871, 9.082], [6.151, 2.117, 11.637], [0.793, 9.953, 10.31], [5.426, 10.136, 11.894], [0.862, 5.57, 12.793], [7.42, 2.819, 6.901], [1.883, 1.278, 8.899], [4.616, 6.518, 18.561], [0.444, 3.66, 6.091], [4.423, 2.023, 8.517], [1.805, 4.212, 6.823], [0.62, 0.262, 8.898], [6.096, 0.732, 15.436], [3.784, 10.035, 8.221], [9.432, 7.019, 6.6], [6.34, 7.835, 7.067], [2.79, 9.682, 12.193], [9.752, 4.818, 10.088], [6.961, 6.975, 10.01], [2.27, 6.548, 14.679], [8.34, 2.939, 5.493], [7.462, 1.465, 7.834], [3.038, 7.971, 16.749], [3.65, 1.036, 10.674], [0.874, 5.717, 14.455], [8.218, 4.337, 10.294], [3.037, 6.497, 16.112], [3.541, 6.37, 7.245], [8.438, 3.956, 7.577], [7.578, 0.28, 10.391], [2.795, 9.296, 5.923], [6.301, 3.592, 12.291], [5.598, 9.187, 6.503], [0.346, 10.432, 12.956], [0.24, 7.899, 6.056], [1.17, 9.642, 11.869], [7.759, 3.304, 22.489], [9.322, 8.752, 20.749], [3.324, 7.885, 18.879], [0.641, 1.583, 15.91], [7.759, 10.305, 22.49], [3.921, 1.55, 22.986], [7.607, 0.454, 13.115], [1.255, 6.799, 24.081], [7.803, 1.552, 24.446], [10.287, 6.801, 22.687], [10.286, 3.301, 22.689], [9.793, 3.372, 19.659], [2.55, 5.05, 24.457], [1.256, 3.299, 24.082], [0.27, 2.003, 18.497], [6.432, 1.056, 19.562], [5.021, 3.724, 19.206], [7.802, 5.052, 24.444], [6.51, 3.299, 24.076], [8.699, 9.922, 18.485], [9.173, 5.05, 22.974], [6.735, 2.704, 18.417], [1.247, 5.842, 20.918], [3.196, 3.273, 20.265], [0.109, 1.55, 24.502], [8.792, 0.291, 15.407], [2.75, 3.099, 18.357], [5.363, 1.549, 24.507], [8.241, 2.009, 17.429], [6.499, 9.064, 20.224], [1.256, 10.299, 24.082], [0.109, 5.051, 24.503], [2.509, 6.803, 22.5], [9.77, 5.211, 20.861], [9.193, 5.624, 16.545], [1.244, 3.97, 20.204], [8.048, 10.381, 20.343], [10.285, 10.299, 22.691], [8.301, 4.622, 14.973], [3.899, 1.476, 20.854], [5.034, 10.3, 22.694], [6.51, 6.798, 24.075], [2.55, 1.553, 24.458], [5.362, 8.548, 24.507], [10.164, 8.442, 18.891], [9.173, 1.55, 22.974], [5.891, 3.58, 16.613], [2.508, 3.304, 22.499], [7.76, 6.804, 22.489], [6.38, 5.134, 15.193], [4.23, 9.646, 18.468], [2.55, 8.552, 24.456], [3.922, 8.549, 22.984], [0.588, 9.594, 17.561], [9.802, 0.777, 17.243], [5.363, 5.049, 24.507], [7.802, 8.551, 24.444], [10.11, 4.358, 17.762], [4.867, 10.236, 20.229], [4.112, 4.321, 17.451], [0.108, 8.548, 24.504], [5.034, 3.3, 22.694], [10.226, 6.695, 15.081], [6.51, 10.298, 24.076], [9.173, 8.55, 22.974], [2.346, 5.431, 17.127], [9.108, 1.622, 20.748], [7.846, 3.959, 19.364], [5.034, 6.799, 22.692], [3.921, 5.049, 22.986], [2.508, 10.306, 22.5], [3.378, 5.184, 20.902], [6.502, 8.572, 17.261], [9.684, 2.404, 13.96], [6.6, 6.087, 20.24], [8.704, 7.839, 13.141], [1.268, 3.246, 16.94], [9.182, 7.13, 17.943], [3.826, 8.552, 20.792], [7.211, 6.166, 16.66], [4.825, 2.182, 14.973], [1.844, 9.858, 15.267], [6.049, 3.436, 13.873], [3.388, 3.042, 15.962], [5.104, 4.534, 11.685], [4.506, 5.822, 15.904], [1.372, 7.286, 19.541], [5.754, 6.24, 13.491], [3.08, 3.949, 10.16]]}, "structure_after_r2SCAN": {"cell_angstrom": [10.5, 10.5, 30.0], "elements": "O O O O O O Si O Si Si Si O O O O O Si Si Si O O O O O O Si Si Si O O O Si O O O O Si O O O O Si O O O O Si Si O O Si Si O O Si O O O O O Si Si Si Si O O O Si O O O Si O O Hf O O Hf O Hf O O O Hf O Hf O O O O Hf O Hf Hf Hf Hf O O O O O O Hf O O O Hf O Hf O O O O Hf O O Hf Hf O O O Hf O O Hf O Hf O O O Hf Hf O O O Hf Hf O O O O Hf O O Ba Ba Ba Ba Sc O O O Sc Ba O O O O O O Ba", "tags": "10111001101101000101001001100010000101111001000010001111001111100101010121112212222122111221211121121122211112112222121221122112211122122111222111111111111111111", "positions_angstrom": [[8.123, 2.765, 9.934], [5.072, 6.774, 6.79], [7.132, 5.319, 9.527], [7.755, 4.299, 11.847], [0.939, 8.093, 12.141], [7.881, 7.636, 6.453], [1.552, 8.604, 6.796], [7.354, 8.825, 14.723], [4.896, 6.18, 12.089], [4.148, 9.952, 6.628], [6.748, 0.608, 11.738], [5.621, 7.01, 10.92], [2.979, 3.093, 6.698], [0.549, 4.4, 15.127], [3.766, 5.393, 8.52], [9.77, 1.144, 8.885], [4.413, 2.364, 6.929], [7.453, 10.406, 14.669], [8.202, 1.289, 9.289], [3.25, 6.405, 11.93], [1.189, 4.68, 8.279], [5.832, 3.13, 6.621], [3.924, 1.192, 13.354], [2.469, 7.542, 7.66], [9.342, 5.638, 5.732], [1.628, 6.674, 11.801], [3.994, 0.254, 12.073], [9.357, 4.074, 6.179], [6.7, 7.83, 8.645], [0.802, 9.751, 7.659], [1.28, 6.306, 10.243], [0.252, 5.694, 9.14], [4.373, 0.968, 6.081], [9.897, 6.681, 8.14], [2.63, 5.498, 6.197], [8.275, 7.366, 10.712], [3.447, 0.871, 9.082], [6.173, 2.137, 11.611], [0.794, 9.971, 10.316], [5.48, 10.117, 11.839], [0.816, 5.646, 12.789], [7.42, 2.819, 6.901], [1.883, 1.278, 8.899], [4.64, 7.233, 18.555], [0.444, 3.66, 6.091], [4.423, 2.023, 8.517], [1.805, 4.212, 6.823], [0.62, 0.262, 8.898], [6.099, 0.523, 15.342], [3.784, 10.035, 8.221], [9.432, 7.019, 6.6], [6.34, 7.835, 7.067], [2.884, 9.59, 12.071], [9.754, 4.786, 10.05], [6.974, 6.928, 9.967], [2.324, 6.469, 14.655], [8.34, 2.939, 5.493], [7.462, 1.465, 7.834], [2.862, 8.058, 16.666], [3.675, 1.045, 10.661], [0.857, 5.809, 14.461], [8.206, 4.346, 10.232], [2.992, 6.56, 16.132], [3.541, 6.37, 7.245], [8.438, 3.956, 7.577], [7.582, 0.272, 10.364], [2.795, 9.296, 5.923], [6.314, 3.621, 12.252], [5.598, 9.187, 6.503], [0.626, 10.684, 12.951], [0.24, 7.899, 6.056], [1.24, 9.699, 11.882], [7.622, 3.636, 22.406], [9.196, 9.044, 20.689], [3.165, 8.341, 18.793], [0.504, 1.818, 15.949], [7.622, 10.637, 22.406], [3.784, 1.883, 22.903], [7.651, 0.488, 13.068], [1.118, 7.132, 23.998], [7.666, 1.885, 24.363], [10.15, 7.134, 22.604], [10.149, 3.633, 22.606], [9.635, 3.665, 19.708], [2.413, 5.382, 24.374], [1.119, 3.632, 23.999], [0.061, 2.272, 18.504], [6.319, 1.384, 19.553], [4.848, 3.993, 18.964], [7.666, 5.384, 24.361], [6.373, 3.631, 23.993], [8.563, 10.147, 18.425], [9.036, 5.383, 22.891], [6.654, 2.983, 18.401], [1.166, 6.138, 20.84], [3.075, 3.581, 20.126], [-0.028, 1.882, 24.419], [8.782, 0.469, 15.369], [2.611, 3.055, 18.244], [5.226, 1.881, 24.424], [8.107, 2.23, 17.391], [6.34, 9.391, 20.137], [1.119, 10.631, 23.999], [-0.028, 5.383, 24.42], [2.372, 7.136, 22.417], [9.693, 5.521, 20.791], [9.1, 5.901, 16.514], [1.16, 4.298, 20.012], [7.908, 10.652, 20.286], [10.148, 10.632, 22.608], [8.232, 5.08, 14.776], [3.776, 1.826, 20.778], [4.897, 10.632, 22.611], [6.372, 7.131, 23.992], [2.413, 1.885, 24.375], [5.225, 8.881, 24.424], [10.053, 8.697, 18.855], [9.036, 1.882, 22.891], [5.84, 3.544, 16.439], [2.371, 3.637, 22.416], [7.623, 7.136, 22.406], [6.318, 5.203, 15.209], [4.042, 10.105, 18.348], [2.414, 8.884, 24.373], [3.785, 8.882, 22.901], [0.568, 9.894, 17.664], [9.669, 0.985, 17.245], [5.226, 5.382, 24.424], [7.665, 8.884, 24.36], [9.924, 4.633, 17.756], [4.716, 10.598, 20.139], [3.934, 4.079, 17.133], [-0.029, 8.881, 24.421], [4.897, 3.632, 22.611], [10.292, 6.866, 15.067], [6.373, 10.631, 23.993], [9.036, 8.882, 22.89], [2.316, 5.408, 17.083], [8.958, 1.917, 20.691], [7.708, 4.245, 19.377], [4.897, 7.131, 22.609], [3.784, 5.382, 22.902], [2.371, 10.638, 22.417], [3.298, 5.487, 20.795], [6.44, 8.748, 17.256], [9.736, 2.444, 13.871], [6.322, 6.366, 20.211], [8.563, 7.379, 13.115], [0.984, 3.466, 17.054], [9.096, 7.468, 17.759], [3.64, 8.961, 20.705], [7.094, 6.126, 16.773], [5.006, 2.089, 14.868], [2.086, 10.38, 15.446], [6.143, 3.471, 13.836], [3.389, 2.729, 15.753], [5.081, 4.546, 11.689], [4.463, 5.858, 15.986], [1.25, 7.559, 19.471], [5.64, 6.292, 13.504], [3.06, 3.955, 10.19]]}, "run_times": ["melt and quench of 2 cells with the learned potential PET-MAD, 64 runs (161 atoms): 2,143 to 4,355 s each on 4 vCPUs (AMD EPYC, Intel Xeon).", "r²SCAN relaxation, 127 runs (161 atoms): 105 to 1,159 s each on 16 vCPUs (AMD EPYC, Intel Xeon).", "HSE06 single point, 4 runs (161 atoms): 403 to 1,160 s each on 16 vCPUs (AMD EPYC, Intel Xeon)."]}